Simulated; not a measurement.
{"formula": "SnSeS", "space_group": "Pmn2_1", "property": "band gap under pressure", "method": {"name": "r²SCAN+rVV10, from cells of slightly less and more volume with the shape and atoms relaxed, at 0 K", "program": "dft", "known_error": "In our tests of r²SCAN on nine mostly stiff crystals without moments, the gap's dE/d ln V was on average 1.0 eV from the measured one and its dE/dP 7 meV per GPa, though a soft crystal's error per GPa can be many times that."}, "notes": ["Its molecules, chains or layers are only weakly bound to one another, so the modulus, and any slope per GPa, is rough.", "The slopes leave out spin–orbit coupling, which can change them."], "caution": "The crystal's structure or ground state is in some doubt; see the notes after the results.", "values": {"gap_slope_with_pressure_meV_per_GPa": -76.6, "gap_slope_with_log_volume_eV": 1.83, "least_direct_gap_slope_with_log_volume_eV": 1.56, "hydrostatic_bulk_modulus_GPa": 23.9}, "structure": {"cell": {"a": 3.745, "b": 6.474, "c": 12.302}, "sites": [["Sn", "2a", 0, 0.0895, 0], ["Sn", "2a", 0, 0.4105, 0.4983], ["Se", "2a", 0, 0.0753, 0.3692], ["Se", "2a", 0, 0.7428, 0.6299], ["S", "2a", 0, 0.4205, 0.8821], ["S", "2a", 0, 0.7558, 0.1158]], "relaxed_in": "r²SCAN+rVV10", "starting_structure": "a calculated one from the Open Quantum Materials Database"}, "ground_state": {"method": "r²SCAN+rVV10", "program": "dft", "energy_above_hull_meV_per_atom": 8, "band_gap_eV": 0.92, "band_gap_with_spin_orbit_eV": 0.9, "magnetic_order": "none"}, "notes_on_the_results": {"notes": ["With 2% less and more volume (steps of 0.02 in ln V), and the shape and atoms relaxed, the pressure changes by +0.54 and −0.42 GPa, which is a bulk modulus of 23.9 GPa. Each 1% of volume changes a by 0.10%, b by 0.09% and c by 0.81%.", "The r²SCAN+rVV10 gap changes by −37 meV when squeezed and by +36 meV when stretched, so dE/d ln V is 1.83 eV and dE/dP is −76.6 meV per GPa.", "The least direct gap changes by −31 meV when squeezed and by +32 meV when stretched, so its dE/d ln V is 1.56 eV and its dE/dP is −65.1 meV per GPa.", "The remaining notes are on the crystal's structure and ground state.", "The crystal's relaxation moved far from the starting structure.", "At its size, the gap in r²SCAN+rVV10 is typically 20 to 40% too narrow, by our tests, and can be under half the real one."]}, "run_times": {"this_property": ["r²SCAN+rVV10 relaxation in a fixed cell, 6 runs (12 atoms, 150 k-points): from 9 s (3 steps) to 43 s (4 steps) on 16 vCPUs, summing to 2.0 min.", "r²SCAN+rVV10 single point with band energies, 3 runs (12 atoms, 80 k-points, bands at 23 k-points): 32 to 41 s each on 4 vCPUs (Intel Xeon), summing to 1.8 min.", "Together these used 39 vCPU-minutes."]}}